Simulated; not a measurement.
{"material": "A free film of rutile (P4₂/mnm) TiO2 with (101) faces, 10 layers of cations thick, at its crystal's own lattice, bare", "series": ["A free film of rutile (P4₂/mnm) TiO2 with (101) faces, at its crystal's own lattice, bare. What changes is the thickness.", "A free film of a compound in the phase rutile (P4₂/mnm) with (101) faces, 10 layers of cations thick, at its crystal's own lattice, bare. What changes is the compound."], "method": "Plane-wave PAW DFT in VASP 6.6.1, with static nuclei and a 600 eV cutoff, on a neutral periodic film of Ti20O40 with 14 Å of vacuum and a dipole correction. It was cut from the crystal's r²SCAN+rVV10 structure (indexed on a cell of 4.584, 4.584 and 2.951 Å at 90.0°, 90.0° and 90.0°), with a face of 4.584 × 5.451 Å at 90.0°. Energies are on a 2×2 k-mesh that is shifted off Γ. Levels are on a 4×2 one with Γ, which can miss a band's edge, and so are HSE06's energies, as differences from r²SCAN+rVV10's. One-shot HSE06 is HSE06's energy and levels on r²SCAN+rVV10's orbitals, without self-consistency. There is no vibrational energy, substrate or electrode. The learned potential PET-MAD, with an electrostatic term of ours, relaxed 149 arrangements of a face on 1 cut between the layers of cations, with the inside held, and then 16 whole films. It also relaxed 3 starts made from the forms that like films take at another thickness or strain, in a smaller cell or in a like compound. With steps from PET-MAD, r²SCAN+rVV10 relaxed 3 structures, and this is the lowest that keeps the phase. The others ended +0.02 and +0.03 eV from it. No larger cell was searched, and no other phase unless this film or a like one fell into it. Every atom was free, with no symmetry. The other functionals' values are single points on that structure and on its crystal's. By our own marks, a film keeps its phase if at most a twentieth of its middle layers' bonds break, as few are new, and as vectors they lie within 0.35 Å of the crystal's on average. A bond that moves by over 1.2 Å counts as broken.", "known_errors": ["r²SCAN+rVV10's bare surface energies, as means over Wulff shapes, against 17 measured on oxides, nearly all by calorimetry on powders: 28% off on average (our mark is 25%), and 7 are too large in size; the changes between them are 79% off (mark 50%), and 37 of 49 go the right way. This missed our marks. The measurements disagree too: monoclinic ZrO2 has 3.45 J/m² by its heat of solution (Radha et al., 2009), and 1.93 by that of adsorbing water (Drazin and Castro, 2015).", "r²SCAN+rVV10's shifts of the outer atoms, against 18 from diffraction on TiO2, Al2O3, MgO and ZnO: 64% off on average (our mark is 40%), and 12 are too large in size; 16 of 18 have the right sign. This missed our marks.", "The crystals' ionisation energies in HSE06, one-shot or self-consistent, against 9 from photoemission on oxides and GaN: 7% off on average (our mark is 10%), and 3 are too large in size; the changes between them are 71% off (mark 50%), and 24 of 27 go the right way. This missed our marks.", "A search with twice the effort, from another seed, found a lower form, by over 0.02 J/m², in 0 of 40 bare films that keep their phase. The largest gain was 0.00 J/m², or 0% of their mean surface energy.", "The records give the forms so found, but a film with no such start may have missed as much.", "In PBEsol, Quantum ESPRESSO's energies for each area differ from VASP's by 1.1% on average, in 82 of our bare films.", "On average over the 83 of our bare TiO2 films that had both, one-shot HSE06 differs from self-consistent HSE06 by 1.2% in the energy for each area, -0.04 eV (-0.4%) in the ionisation energy and +0.40 eV (+10.1%) in the gap.", "All these functionals put the anatase, brookite and α-PbO₂-type crystals under rutile, but calorimetry has the first two 27 and 7 meV per cation over it (Ranade et al., 2002), so comparisons of TiO2's phases are biased against rutile."], "thickness_at_the_crystal's_density_nm": 2.48, "r²SCAN+rVV10_phase": "Of the 60 bonds that its middle has as cut, it has broken 0, and it has made 0 new. As vectors they lie 0.05 Å from the crystal's. The coordination there is 6.0. So it keeps its phase.", "energies": {"about": "The film's energy over that of its crystal, for the area of its two faces, so it's their mean.", "surface_energy_J_per_m2": {"r²SCAN+rVV10": 1.474, "r²SCAN": 1.249, "PBEsol": 1.139, "LDA": 1.374, "one-shot HSE06": 1.112, "spread_as_percent_of_the_main_value": 25}, "the_compound's_usual_phase": "rutile (P4₂/mnm)", "the_film's_energy_over_that_phase's_crystal_meV_per_cation": {"r²SCAN+rVV10": 229.9, "r²SCAN": 194.8, "PBEsol": 177.6, "LDA": 214.3, "one-shot HSE06": 173.5}}, "r²SCAN+rVV10_stress": {"about": "The film's stress beyond its crystal's, as the mean of its two faces. It's positive where a face would shrink, and x is along the cell's first axis.", "surface_stress_N_per_m": {"xx": 0.38, "yy": 0.24, "xy": -0.04}}, "levels_eV": {"the_top's_vacuum_over_the_bottom's": {"r²SCAN+rVV10": 0.0, "r²SCAN": 0.0, "PBEsol": 0.0, "LDA": 0.0}, "about_the_edges": "Against the vacuum beside each face. The film's own edges are its last filled and first empty levels, wherever in the film they lie. The crystal's edges are those of the bulk, placed by the mean potential at the middle layers' cations, so they leave out surface states and confinement.", "the_film's_own_edges": {"r²SCAN+rVV10": {"top": {"ionisation_energy": 6.93, "electron_affinity": 4.62}, "bottom": {"ionisation_energy": 6.93, "electron_affinity": 4.62}, "gap": 2.31}, "one-shot HSE06": {"top": {"ionisation_energy": 7.62, "electron_affinity": 3.71}, "bottom": {"ionisation_energy": 7.62, "electron_affinity": 3.71}, "gap": 3.91}}, "the_crystal's_edges": {"r²SCAN+rVV10": {"top": {"ionisation_energy": 6.9, "electron_affinity": 4.7}, "bottom": {"ionisation_energy": 6.9, "electron_affinity": 4.7}, "gap": 2.2}, "one-shot HSE06": {"top": {"ionisation_energy": 7.59, "electron_affinity": 3.78}, "bottom": {"ionisation_energy": 7.59, "electron_affinity": 3.79}, "gap": 3.81}}}, "r²SCAN+rVV10_structure": {"about": "Coordinations are Hoppe's effective ones, with their weighted bond lengths. An anion's charge is Bader's, with its hydrogens'. A face's anions are those down to 1.2 Å under its outer layer of cations.", "space_group_within_0.05_A": "P2_1/c", "its_cut_leaves_two_like_faces": true, "the_crystal": {"coordination": 6.0, "bond_A": 1.954, "bader_charge_e": 2.37, "anions": ["4 O on 3 cations at 1.95 Å, -1.18 e"]}, "layers_of_cations_from_the_top": {"coordination": [4.3, 5.8, 5.9, 6.0, 6.0, 6.0, 6.0, 5.9, 5.8, 4.3], "bond_A": [1.877, 1.944, 1.953, 1.952, 1.954, 1.954, 1.952, 1.953, 1.944, 1.877], "bader_charge_e": [2.29, 2.35, 2.36, 2.37, 2.37, 2.37, 2.37, 2.36, 2.35, 2.29]}, "spacings_between_them_A": [2.352, 2.556, 2.44, 2.51, 2.456, 2.51, 2.44, 2.556, 2.352], "their_changes_from_the_crystal's_percent": [-5.2, 3.0, -1.7, 1.2, -1.0, 1.2, -1.7, 3.0, -5.2], "each_face's_anions_and_any_foreign_ones_inside": {"top": ["2 O on 2 cations at 1.84 Å, -1.10 e", "2 O on 3 cations at 2.01 Å, -1.22 e"], "bottom": ["2 O on 2 cations at 1.84 Å, -1.10 e", "2 O on 3 cations at 2.01 Å, -1.22 e"]}, "cell_A": [[4.584, 0.0, 0.0], [0.0, 5.451, 0.0], [0.0, 0.0, 37.8]], "fractional_positions": {"O": "0.2873 0.8838 0.8144; 0.2131 0.3839 0.8143; 0.6977 0.3148 0.7761; 0.8029 0.8148 0.7761; 0.2001 0.0950 0.7489; 0.3013 0.5953 0.7488; 0.8055 0.5225 0.7098; 0.6960 0.0227 0.7098; 0.3073 0.3027 0.6844; 0.1935 0.8029 0.6843; 0.6958 0.7317 0.6442; 0.8051 0.2319 0.6441; 0.1974 0.5076 0.6183; 0.3044 0.0078 0.6183; 0.8053 0.9382 0.5785; 0.6965 0.4382 0.5785; 0.3054 0.7154 0.5529; 0.1960 0.2155 0.5528; 0.6966 0.1457 0.5129; 0.8050 0.6459 0.5129; 0.1970 0.9218 0.4871; 0.3053 0.4220 0.4871; 0.8059 0.3523 0.4472; 0.6965 0.8523 0.4471; 0.3055 0.1295 0.4216; 0.1967 0.6296 0.4215; 0.6976 0.5599 0.3817; 0.8047 0.0600 0.3817; 0.1969 0.3359 0.3559; 0.3063 0.8361 0.3558; 0.8086 0.7648 0.3157; 0.6946 0.2649 0.3156; 0.3062 0.5449 0.2903; 0.1966 0.0451 0.2902; 0.7009 0.9723 0.2512; 0.8021 0.4725 0.2511; 0.1994 0.7528 0.2239; 0.3044 0.2528 0.2239; 0.7889 0.1837 0.1857; 0.7150 0.6837 0.1856", "Ti": "0.0501 0.1203 0.7933; 0.4508 0.6207 0.7933; 0.5279 0.3016 0.7311; 0.9732 0.8018 0.7310; 0.0152 0.5246 0.6635; 0.4863 0.0249 0.6634; 0.5106 0.7209 0.5989; 0.9910 0.2211 0.5989; 0.0082 0.9331 0.5325; 0.4936 0.4334 0.5325; 0.5084 0.1346 0.4675; 0.9937 0.6348 0.4675; 0.0110 0.3466 0.4011; 0.4915 0.8470 0.4011; 0.5156 0.5427 0.3366; 0.9868 0.0429 0.3365; 0.0290 0.7658 0.2690; 0.4743 0.2660 0.2689; 0.5514 0.9467 0.2067; 0.9521 0.4470 0.2067"}}, "run_times": ["a crystal's r²SCAN+rVV10 relaxation in VASP, with steps from PET-MAD (6 atoms): 218 s on 8 vCPUs (AMD EPYC).", "a search of the faces with the learned potential PET-MAD, 2 runs (60 atoms): 162 to 316 s each on 16 vCPUs (AMD EPYC).", "a film's r²SCAN+rVV10 relaxation in VASP, with steps from PET-MAD, 5 runs (60 atoms): 784 to 3,637 s each on 16 vCPUs (AMD EPYC, Intel Xeon).", "relaxations with the learned potential PET-MAD (60 atoms): 38 s on 8 vCPUs (AMD EPYC).", "a film's single points in VASP, in r²SCAN+rVV10, r²SCAN, PBEsol and the LDA, with Bader's charges by critic2 (60 atoms): 1,653 s on 16 vCPUs (AMD EPYC).", "a film's one-shot HSE06 single point in VASP, after one in r²SCAN+rVV10 (60 atoms): 1,739 s on 16 vCPUs (AMD EPYC).", "a crystal's single points in VASP, in r²SCAN+rVV10, r²SCAN, PBEsol and the LDA, with Bader's charges by critic2, 2 runs (6 atoms): 161 to 170 s each on 8 vCPUs (AMD EPYC).", "a crystal's one-shot HSE06 single point in VASP, after one in r²SCAN+rVV10, 2 runs (6 atoms): 209 to 351 s each on 8 vCPUs (AMD EPYC)."]}